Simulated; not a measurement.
{"formula": "ScTiCoRu", "space_group": "P4mm", "property": "optical response and colour of a metal", "method": {"name": "r²SCAN", "program": "dft", "known_error": "In our tests on 21 metals, its reflectance near 633 nm missed the measured one by 4 percentage points in the median, but by 19 to 28 in copper, TiN and AuAl₂, and in an earlier test by 38 in VN."}, "notes": ["The spectrum is that of independent particles, without local fields or spin–orbit coupling. The free electrons' damping isn't calculated, but taken as 0.1 eV. The transitions between bands are smeared by 0.1 eV, and their lifetimes, which would smooth peaks and dips, are left out.", "A reflectance is a flat surface's at normal incidence, and the colour is that of its mirror reflection in daylight. They and ε are means over polarisations. The film is free-standing and has that mean ε, and the sunlight is AM1.5G. The sphere is far smaller than the wavelength, and a value for a range is a mean over photon energy. The dip is the lowest clear local minimum from 390 to 750 nm, and its place is only rough.", "These are the figures of the magnetic order that is given, and can change much with that order. The plasma energy and colour can be far off if the moments are false.", "The lowest plasmon is taken as the first energy at which ε₁ rises through zero with an ε₂ under 2, or under 5 if that zero is sharp. The strongest peak of energy loss can lie far higher. Over 8 eV ε₁ often grazes zero, so the plasmon can be many eV wide, and another zero could have counted. Its energy hasn't been tested against measurement.", "The remaining notes are on the crystal's structure and ground state.", "r²SCAN puts the magnetic metals Cr, Fe and Co too low in energy beside many of their compounds, so one that has been made can seem unstable, most of all where that element is among its competing phases.", "r²SCAN can give a metal moments that are too large, or that the real one lacks, and can choose the wrong order."], "caution": "The crystal's structure or ground state is in some doubt; see the notes after the results.", "structure": {"cell": {"a": 3.104, "c": 6.184}, "sites": [["Sc", "1a", 0, 0, 0], ["Ti", "1a", 0, 0, 0.4946], ["Co", "1b", 0.5, 0.5, 0.263], ["Ru", "1b", 0.5, 0.5, 0.7264]], "relaxed_in": "r²SCAN", "starting_structure": "a calculated one from the Alexandria database"}, "values": {"unscreened_plasma_energy_of_free_electrons_eV": 3.48, "least_unscreened_plasma_energy_over_polarisations_eV": 3.16, "polarisation_of_plasmon_and_onset": "across c", "lowest_plasmon_eV": 12.9, "interband_onset_eV": null, "reflectance_percent": {"450 nm": 52, "550 nm": 51, "633 nm": 51, "650 nm": 50}, "permittivity_at_633_nm": {"ε1": 12, "ε2": 22}, "dip_in_reflectance": {"wavelength_nm": 660, "reflectance_percent": 50}, "interband_ε2": {"0.5 eV": 24, "0.75 eV": 31, "1 eV": 32, "1.25 eV": 26, "1.5 eV": 25, "2 eV": 23, "3 eV": 25, "5 eV": 12}, "colour_CIELAB": {"L*": 77, "a*": 0, "b*": -1, "C*": 1}, "sunlight_absorbed_by_an_opaque_piece_percent": 46, "daylight_through_a_10_nm_film_percent": 18, "width_of_hyperbolic_range_eV": 0.0, "absorption_of_a_small_sphere_in_water_um2_per_um3": {"400 to 700 nm": 8.7, "700 to 1350 nm": 4.2}, "mean_interband_ε2_from_800_to_2500_nm": 28}, "ground_state": {"method": "r²SCAN", "program": "dft", "energy_above_hull_meV_per_atom": 15, "magnetic_order": "antiferromagnetic", "kind_of_order_is_decided_in_this_method": false}, "notes_on_the_results": {"notes": ["The free electrons' plasma energy is 3.48 eV (3.6 across c and 3.2 along c). The plasmon is given for light polarised across c, where the crystal conducts best. That polarisation's ε₁ first rises through zero at 0.58 eV, but with an ε₂ of 27 that is too damped to count as a plasmon. The lowest zero that is sharp, or has little loss, is the plasmon at 12.90 eV.", "Up to 8 eV, the mean ε₂ of the transitions between bands has local peaks of 33 at 0.9 eV and 26 at 3.1 eV. For light polarised across c, the ε₂ of the transitions between bands is already over 1 at 0.3 eV, the lowest energy that is looked at, so no onset is given. A clear window, in which it stays under 1 just above the plasmon, is looked for only where the plasmon lies under 5 eV.", "The absorption of a small sphere of it in water has no strong, clear peak between 0.5 and 5 eV, but rises to 41 μm² per μm³ by 5 eV. The sphere's plasmon needs ε₁ near −3.5 and a small ε₂.", "From 3.45 eV to 3.76 eV, ε₁ is negative for one polarisation and positive for another, and that is the widest of several such stretches. But to count as hyperbolic it has to be larger in size than ε₂ in both, and no such range is 0.05 eV wide. Within that stretch it comes nearest at 3.60 eV, where ε is −3.9 + 22i across c and 2.1 + 20i along c.", "The remaining notes are on the crystal's structure and ground state.", "The magnetic order is undecided, since the lowest states are too close to rank with confidence."]}, "run_times": {"this_property": ["r²SCAN single point with independent-particle optics (8 atoms, 1,800 k-points, 900-point k-mesh for the optics, 134 bands, k·p interpolation between the k-points, spin-polarised): 96 s on 16 vCPUs (AMD EPYC)."]}}